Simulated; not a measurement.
{"material": "amorphous Zr₀.₆Hf₀.₄O₂ on GaP", "family": "amorphous insulators on silicon, germanium and other cubic channels", "design": {"channel": "GaP", "host": "Zr", "guest": "Hf", "share": 0.4, "nitrogen": 0}, "what": "one periodic stack of amorphous Zr₀.₆Hf₀.₄O₂ and GaP(001), with two interfaces", "formula": "Ga48Hf16Zr24O92P40", "method": "A stack is periodic, with two abrupt interfaces on GaP(001), and has no native oxide, interlayer, hydrogen or fixed charge. Both of the channel's faces end in Ga. The insulator has just enough extra anions to take the electrons of the faces' cut bonds. The insulator was melted and quenched between the faces by the learned potential PET-MAD, with every mass set to 25 u, under restraints that keep the channel whole, its back bonds free of anions, the anions apart and the film unpolarised. Then r²SCAN relaxed it for up to about eight steps at one k-point, with the channel's inner planes held, and lined up the two sides by the potentials at their atoms. The insulator's edges are medians over 6 cells of the glass alone, which PET-MAD quenched and r²SCAN relaxed. They are from PBE0 with 1/ε∞ of exact exchange, in one snapshot of PET-MAD's zero-point and 300 K vibrations. The channel's edges are HSE06's at r²SCAN's lattice, with the valence edge raised as spin–orbit coupling raises r²SCAN's. The code is our DFT code, but for the channel's lattice and spin–orbit shift and the glass's ε∞, which are VASP's.", "check_against_measurements": {"summary": "This method failed its check, against internal photoemission from one group on 12 channels and photoemission from seven groups on silicon. Between channels, a change in the insulator's conduction edge over the channel's valence edge was 0.68 eV off (root mean square), where 0.5 was allowed and predicting no change gives 0.70. A change of insulator was 0.69 eV off for electrons, against 0.64, and 0.87 for holes, against 0.92. Without silica, both were about twice as far off as predicting no change. Against internal photoemission, the conduction edges of insulators other than silica lay 0.5 eV too low on silicon, on average, and 0.5 eV too high on germanium. Barriers for holes were 0.7 eV too high on average, and Al₂O₃'s and HfO₂'s on silicon 0.9 to 2.3 eV too high. Nine of the alloy channels weren't compared, SiGe among them. The channel's gap, which the barrier for electrons subtracts, is unchecked, as are the density, the permittivity and the bonds.", "properties": {}}, "caveats": ["The potential feels no long-range field, and it sets where the ions near the interface end up, and so the interface's dipole. Melting eight pairs again in r²SCAN moved their mean barriers by up to 0.7 eV, and the standard errors leave that out.", "A stack has a gap if r²SCAN gives it over 0.3 eV at its one k-point. The others are averaged in, and the mean is unsound if they are the majority.", "By our own rule, a cell is partly crystallised if its cations' strongest Bragg peak is over half a perfect crystal's. Glassy ones have 0.15 to 0.4 of it, and some lie between.", "The hybrid's gaps of these glasses can miss those of real films by about 2 eV either way. Silica's is 9.9 eV against a measured 8.9 (Afanas'ev and Stesmans, 2000)."], "this_stack": {"electron_barrier_ev": 1.22, "hole_barrier_ev": 2.177, "r2scan_gap_at_one_k_point_ev": 2.202}, "mean_of_all_stacks": {"electron_barrier_ev": 1.153, "hole_barrier_ev": 2.243, "percent_with_a_gap": 100.0}, "partly_crystallised": false, "strongest_bragg_peak_of_the_cations": 0.204, "mean_atom_of_the_channel_faces": {"bonds_to_insulator_anions": 2.062, "bonds_to_insulator_cations": 0.0, "bonds_along_the_face": 0.0, "share_with_under_four_bonds": 0.062}, "largest_force_left_ev_angstrom": 0.096, "quench_ps": 13.8, "structure_from_learned_potential": {"lattice_angstrom": [[10.9, 0.0, 0.0], [0.0, 10.9, 0.0], [0.0, 0.0, 30.072]], "sites_fractional": [["Ga", 0.0154, 0.015, 0.4536], ["Ga", 0.2398, 0.2406, 0.4466], ["Ga", 0.0123, 0.5203, 0.4509], ["Ga", 0.2317, 0.744, 0.4529], ["Ga", 0.4477, 0.9427, 0.4464], ["Ga", 0.8026, 0.2823, 0.4493], ["Ga", 0.4871, 0.4748, 0.4617], ["Ga", 0.7332, 0.709, 0.4587], ["P", 0.1258, 0.3808, 0.4055], ["P", 0.3767, 0.1158, 0.4074], ["P", 0.1181, 0.8738, 0.407], ["P", 0.37, 0.6125, 0.4136], ["P", 0.6274, 0.369, 0.4127], ["P", 0.8866, 0.1273, 0.4056], ["P", 0.6281, 0.8647, 0.4153], ["P", 0.8713, 0.6249, 0.4068], ["Ga", 0.0033, 0.2541, 0.3605], ["Ga", 0.2462, 0.9965, 0.3617], ["Ga", 0.9962, 0.7501, 0.3619], ["Ga", 0.254, 0.5005, 0.3622], ["Ga", 0.505, 0.2465, 0.3641], ["Ga", 0.7491, 0.9989, 0.365], ["Ga", 0.498, 0.7427, 0.3661], ["Ga", 0.7448, 0.4963, 0.3634], ["P", 0.125, 0.125, 0.3172], ["P", 0.375, 0.375, 0.3172], ["P", 0.125, 0.625, 0.3172], ["P", 0.375, 0.875, 0.3172], ["P", 0.625, 0.125, 0.3172], ["P", 0.875, 0.375, 0.3172], ["P", 0.625, 0.625, 0.3172], ["P", 0.875, 0.875, 0.3172], ["Ga", 0.0, 0.0, 0.2718], ["Ga", 0.25, 0.25, 0.2718], ["Ga", 0.0, 0.5, 0.2718], ["Ga", 0.25, 0.75, 0.2718], ["Ga", 0.5, 0.0, 0.2718], ["Ga", 0.75, 0.25, 0.2718], ["Ga", 0.5, 0.5, 0.2718], ["Ga", 0.75, 0.75, 0.2718], ["P", 0.125, 0.375, 0.2265], ["P", 0.375, 0.125, 0.2265], ["P", 0.125, 0.875, 0.2265], ["P", 0.375, 0.625, 0.2265], ["P", 0.625, 0.375, 0.2265], ["P", 0.875, 0.125, 0.2265], ["P", 0.625, 0.875, 0.2265], ["P", 0.875, 0.625, 0.2265], ["Ga", 0.0, 0.25, 0.1812], ["Ga", 0.25, 0.0, 0.1812], ["Ga", 0.0, 0.75, 0.1812], ["Ga", 0.25, 0.5, 0.1812], ["Ga", 0.5, 0.25, 0.1812], ["Ga", 0.75, 0.0, 0.1812], ["Ga", 0.5, 0.75, 0.1812], ["Ga", 0.75, 0.5, 0.1812], ["P", 0.125, 0.125, 0.1359], ["P", 0.375, 0.375, 0.1359], ["P", 0.125, 0.625, 0.1359], ["P", 0.375, 0.875, 0.1359], ["P", 0.625, 0.125, 0.1359], ["P", 0.875, 0.375, 0.1359], ["P", 0.625, 0.625, 0.1359], ["P", 0.875, 0.875, 0.1359], ["Ga", 0.0011, 0.0006, 0.0881], ["Ga", 0.2501, 0.2498, 0.0869], ["Ga", 0.007, 0.4959, 0.0916], ["Ga", 0.256, 0.7461, 0.091], ["Ga", 0.4995, 0.0015, 0.0891], ["Ga", 0.7497, 0.2513, 0.0885], ["Ga", 0.4978, 0.5003, 0.0908], ["Ga", 0.7523, 0.754, 0.0891], ["P", 0.1306, 0.3852, 0.0395], ["P", 0.374, 0.12, 0.0402], ["P", 0.1315, 0.868, 0.0476], ["P", 0.3882, 0.6294, 0.0424], ["P", 0.615, 0.3763, 0.0446], ["P", 0.883, 0.138, 0.039], ["P", 0.6348, 0.8925, 0.0421], ["P", 0.8821, 0.6189, 0.0493], ["Ga", 0.9785, 0.2939, 0.9931], ["Ga", 0.2616, 0.9718, 0.9975], ["Ga", 0.018, 0.7317, 0.0048], ["Ga", 0.2441, 0.534, 0.9959], ["Ga", 0.5042, 0.2417, 0.9953], ["Ga", 0.7318, 0.0485, 0.9939], ["Ga", 0.5242, 0.7522, 0.9974], ["Ga", 0.7448, 0.508, 0.0044], ["O", 0.2758, 0.6884, 0.6014], ["Hf", 0.7145, 0.0224, 0.8757], ["O", 0.1542, 0.2938, 0.5401], ["O", 0.588, 0.0986, 0.6356], ["O", 0.5539, 0.7533, 0.9288], ["O", 0.0075, 0.7386, 0.5948], ["O", 0.6223, 0.5901, 0.4772], ["Zr", 0.4458, 0.4414, 0.9075], ["O", 0.8076, 0.6973, 0.5153], ["O", 0.806, 0.407, 0.8674], ["O", 0.0492, 0.4894, 0.876], ["O", 0.1189, 0.6283, 0.9712], ["O", 0.6194, 0.7037, 0.731], ["O", 0.5346, 0.023, 0.888], ["O", 0.3688, 0.1835, 0.5635], ["O", 0.5014, 0.8866, 0.6328], ["Zr", 0.1464, 0.6445, 0.9004], ["Zr", 0.1559, 0.0384, 0.6958], ["O", 0.6044, 0.4509, 0.9389], ["Hf", 0.8038, 0.0554, 0.5421], ["O", 0.8079, 0.505, 0.6641], ["Zr", 0.1944, 0.8434, 0.6071], ["Zr", 0.3401, 0.352, 0.5458], ["O", 0.2272, 0.9268, 0.8304], ["O", 0.9853, 0.4563, 0.7127], ["O", 0.2046, 0.1446, 0.8692], ["O", 0.7657, 0.2672, 0.6795], ["Hf", 0.8374, 0.2725, 0.8212], ["O", 0.8116, 0.1807, 0.8867], ["Hf", 0.6404, 0.8533, 0.5925], ["O", 0.301, 0.094, 0.7366], ["O", 0.9407, 0.7845, 0.9548], ["O", 0.9934, 0.3475, 0.6095], ["O", 0.8175, 0.4385, 0.555], ["Zr", 0.3106, 0.7695, 0.8021], ["Hf", 0.4059, 0.0603, 0.621], ["O", 0.0263, 0.2544, 0.8254], ["O", 0.1055, 0.2217, 0.6981], ["Zr", 0.9563, 0.2984, 0.5411], ["O", 0.6255, 0.4734, 0.712], ["O", 0.7527, 0.9653, 0.9408], ["O", 0.7221, 0.7607, 0.6498], ["Zr", 0.179, 0.0888, 0.5476], ["O", 0.9054, 0.4436, 0.7916], ["O", 0.6099, 0.6788, 0.5804], ["O", 0.4584, 0.7945, 0.8478], ["Hf", 0.8898, 0.5756, 0.8407], ["O", 0.3033, 0.5297, 0.9366], ["O", 0.4103, 0.2778, 0.9439], ["Zr", 0.4839, 0.8209, 0.6996], ["O", 0.8019, 0.1984, 0.586], ["O", 0.7061, 0.1251, 0.8144], ["O", 0.6298, 0.4554, 0.609], ["O", 0.0121, 0.7192, 0.8614], ["Zr", 0.1118, 0.3143, 0.8821], ["O", 0.7958, 0.2028, 0.5018], ["Hf", 0.3623, 0.2642, 0.7211], ["O", 0.0868, 0.6612, 0.4846], ["O", 0.2749, 0.4286, 0.6038], ["Zr", 0.2954, 0.5709, 0.6524], ["O", 0.0672, 0.9137, 0.6552], ["Zr", 0.5595, 0.2267, 0.798], ["Zr", 0.6648, 0.5403, 0.5429], ["Hf", 0.6432, 0.5894, 0.6565], ["O", 0.3289, 0.0303, 0.9229], ["O", 0.5539, 0.28, 0.8712], ["O", 0.8392, 0.3878, 0.9702], ["Zr", 0.0573, 0.3347, 0.757], ["O", 0.1392, 0.7595, 0.7734], ["O", 0.6894, 0.6635, 0.9857], ["Zr", 0.6088, 0.6841, 0.8622], ["O", 0.2344, 0.8125, 0.9062], ["O", 0.9164, 0.6889, 0.7846], ["O", 0.3108, 0.9633, 0.5745], ["O", 0.5009, 0.4489, 0.5259], ["Hf", 0.4175, 0.8727, 0.9099], ["O", 0.2339, 0.2865, 0.7773], ["Hf", 0.5702, 0.5366, 0.7708], ["O", 0.9096, 0.9351, 0.4947], ["Zr", 0.7727, 0.7732, 0.9372], ["O", 0.3415, 0.3505, 0.477], ["O", 0.7, 0.6145, 0.8099], ["O", 0.3497, 0.2041, 0.6582], ["O", 0.1112, 0.9025, 0.5461], ["O", 0.0893, 0.0103, 0.7596], ["O", 0.9323, 0.3848, 0.477], ["Hf", 0.803, 0.3997, 0.725], ["O", 0.0517, 0.2679, 0.9391], ["Hf", 0.7278, 0.3229, 0.9201], ["O", 0.3003, 0.3584, 0.8664], ["O", 0.2588, 0.6199, 0.8465], ["Hf", 0.0478, 0.631, 0.7352], ["O", 0.3743, 0.8499, 0.7482], ["O", 0.6866, 0.3648, 0.7844], ["O", 0.8224, 0.9673, 0.6844], ["Zr", 0.6797, 0.0987, 0.6894], ["O", 0.6472, 0.1824, 0.9663], ["O", 0.4474, 0.3795, 0.7733], ["Zr", 0.3015, 0.4695, 0.8069], ["O", 0.723, 0.8431, 0.8673], ["O", 0.1676, 0.657, 0.6853], ["O", 0.3904, 0.8603, 0.9778], ["Hf", 0.9069, 0.8323, 0.6433], ["Hf", 0.4003, 0.1668, 0.8869], ["O", 0.151, 0.1114, 0.476], ["O", 0.6142, 0.9401, 0.721], ["Zr", 0.2213, 0.0921, 0.799], ["Zr", 0.1602, 0.2984, 0.6374], ["O", 0.5422, 0.1903, 0.7303], ["O", 0.8447, 0.9182, 0.7824], ["O", 0.8276, 0.9059, 0.5869], ["O", 0.7745, 0.6308, 0.8937], ["O", 0.2982, 0.9459, 0.6623], ["Zr", 0.7945, 0.3585, 0.6193], ["O", 0.6373, 0.9729, 0.5425], ["O", 0.1597, 0.1253, 0.616], ["O", 0.9172, 0.7383, 0.7018], ["O", 0.8875, 0.2457, 0.7534], ["O", 0.1432, 0.5032, 0.7754], ["Zr", 0.9754, 0.7786, 0.5302], ["Zr", 0.7726, 0.8282, 0.734], ["O", 0.4975, 0.5301, 0.8503], ["O", 0.4053, 0.1349, 0.8186], ["O", 0.2687, 0.4073, 0.6905], ["O", 0.9929, 0.973, 0.8625], ["O", 0.4602, 0.6416, 0.6692], ["O", 0.123, 0.0072, 0.9635], ["Zr", 0.0032, 0.8589, 0.8089], ["Hf", 0.143, 0.9804, 0.9007], ["O", 0.398, 0.61, 0.7737], ["O", 0.3434, 0.8529, 0.478], ["O", 0.9918, 0.1175, 0.5459]]}, "structure_after_r2scan": {"lattice_angstrom": [[10.9, 0.0, 0.0], [0.0, 10.9, 0.0], [0.0, 0.0, 30.072]], "sites_fractional": [["Ga", 0.0113, 0.0176, 0.4546], ["Ga", 0.236, 0.2398, 0.4473], ["Ga", 0.01, 0.5226, 0.4514], ["Ga", 0.2292, 0.7471, 0.4537], ["Ga", 0.4472, 0.9448, 0.4482], ["Ga", 0.7995, 0.287, 0.4499], ["Ga", 0.4828, 0.4754, 0.4619], ["Ga", 0.728, 0.7106, 0.4595], ["P", 0.1232, 0.3814, 0.4061], ["P", 0.3749, 0.1161, 0.4081], ["P", 0.1152, 0.876, 0.4076], ["P", 0.3663, 0.6134, 0.414], ["P", 0.6245, 0.3703, 0.4128], ["P", 0.8835, 0.1305, 0.4064], ["P", 0.6247, 0.8654, 0.4154], ["P", 0.8686, 0.6272, 0.4075], ["Ga", 0.0024, 0.2537, 0.3606], ["Ga", 0.2459, 0.9962, 0.3621], ["Ga", 0.9956, 0.7499, 0.3621], ["Ga", 0.2525, 0.4999, 0.3622], ["Ga", 0.5038, 0.2461, 0.3641], ["Ga", 0.7484, 0.999, 0.3652], ["Ga", 0.4961, 0.7427, 0.3661], ["Ga", 0.7445, 0.4966, 0.3636], ["P", 0.125, 0.125, 0.3172], ["P", 0.375, 0.375, 0.3172], ["P", 0.125, 0.625, 0.3172], ["P", 0.375, 0.875, 0.3172], ["P", 0.625, 0.125, 0.3172], ["P", 0.875, 0.375, 0.3172], ["P", 0.625, 0.625, 0.3172], ["P", 0.875, 0.875, 0.3172], ["Ga", 0.0, 0.0, 0.2718], ["Ga", 0.25, 0.25, 0.2718], ["Ga", 0.0, 0.5, 0.2718], ["Ga", 0.25, 0.75, 0.2718], ["Ga", 0.5, 0.0, 0.2718], ["Ga", 0.75, 0.25, 0.2718], ["Ga", 0.5, 0.5, 0.2718], ["Ga", 0.75, 0.75, 0.2718], ["P", 0.125, 0.375, 0.2265], ["P", 0.375, 0.125, 0.2265], ["P", 0.125, 0.875, 0.2265], ["P", 0.375, 0.625, 0.2265], ["P", 0.625, 0.375, 0.2265], ["P", 0.875, 0.125, 0.2265], ["P", 0.625, 0.875, 0.2265], ["P", 0.875, 0.625, 0.2265], ["Ga", 0.0, 0.25, 0.1812], ["Ga", 0.25, 0.0, 0.1812], ["Ga", 0.0, 0.75, 0.1812], ["Ga", 0.25, 0.5, 0.1812], ["Ga", 0.5, 0.25, 0.1812], ["Ga", 0.75, 0.0, 0.1812], ["Ga", 0.5, 0.75, 0.1812], ["Ga", 0.75, 0.5, 0.1812], ["P", 0.125, 0.125, 0.1359], ["P", 0.375, 0.375, 0.1359], ["P", 0.125, 0.625, 0.1359], ["P", 0.375, 0.875, 0.1359], ["P", 0.625, 0.125, 0.1359], ["P", 0.875, 0.375, 0.1359], ["P", 0.625, 0.625, 0.1359], ["P", 0.875, 0.875, 0.1359], ["Ga", 0.9991, 0.0018, 0.0885], ["Ga", 0.2486, 0.2507, 0.0873], ["Ga", 0.0059, 0.497, 0.0916], ["Ga", 0.2544, 0.7471, 0.091], ["Ga", 0.4969, 0.0028, 0.0892], ["Ga", 0.7482, 0.252, 0.0887], ["Ga", 0.4962, 0.5016, 0.091], ["Ga", 0.7499, 0.7554, 0.0895], ["P", 0.128, 0.3847, 0.04], ["P", 0.3693, 0.1203, 0.0408], ["P", 0.1266, 0.8678, 0.048], ["P", 0.3846, 0.6296, 0.0425], ["P", 0.6126, 0.3766, 0.0452], ["P", 0.8795, 0.1375, 0.0395], ["P", 0.6309, 0.8918, 0.0426], ["P", 0.8782, 0.62, 0.05], ["Ga", 0.9739, 0.2936, 0.9944], ["Ga", 0.2535, 0.9742, 0.9978], ["Ga", 0.0114, 0.7329, 0.0051], ["Ga", 0.2388, 0.5339, 0.9963], ["Ga", 0.4991, 0.2434, 0.9962], ["Ga", 0.726, 0.0487, 0.995], ["Ga", 0.5179, 0.7539, 0.9972], ["Ga", 0.7402, 0.51, 0.0053], ["O", 0.2652, 0.6913, 0.6015], ["Hf", 0.7031, 0.0247, 0.8769], ["O", 0.1463, 0.2965, 0.5415], ["O", 0.5741, 0.1169, 0.6377], ["O", 0.5436, 0.7545, 0.9301], ["O", 0.9994, 0.7462, 0.5955], ["O", 0.618, 0.5902, 0.4774], ["Zr", 0.4389, 0.4426, 0.9081], ["O", 0.798, 0.7037, 0.5172], ["O", 0.7959, 0.4093, 0.869], ["O", 0.0372, 0.4919, 0.8773], ["O", 0.1118, 0.6275, 0.9725], ["O", 0.6061, 0.7076, 0.7295], ["O", 0.5238, 0.0263, 0.8904], ["O", 0.3607, 0.1865, 0.5651], ["O", 0.5021, 0.897, 0.6308], ["Zr", 0.1344, 0.6469, 0.9016], ["Zr", 0.1518, 0.0426, 0.6963], ["O", 0.596, 0.4506, 0.9407], ["Hf", 0.7959, 0.0595, 0.5422], ["O", 0.7945, 0.5081, 0.6654], ["Zr", 0.1835, 0.8454, 0.6076], ["Zr", 0.3322, 0.3545, 0.5465], ["O", 0.2135, 0.9293, 0.8316], ["O", 0.9713, 0.4606, 0.7144], ["O", 0.1921, 0.1466, 0.8705], ["O", 0.7565, 0.2709, 0.6806], ["Hf", 0.8251, 0.2755, 0.8224], ["O", 0.801, 0.183, 0.8879], ["Hf", 0.6356, 0.8517, 0.5901], ["O", 0.2929, 0.0966, 0.7386], ["O", 0.9353, 0.7854, 0.9544], ["O", 0.984, 0.3499, 0.6107], ["O", 0.8089, 0.4413, 0.5563], ["Zr", 0.299, 0.7731, 0.8031], ["Hf", 0.3987, 0.0648, 0.621], ["O", 0.0141, 0.258, 0.8262], ["O", 0.0974, 0.2257, 0.6995], ["Zr", 0.9481, 0.3023, 0.542], ["O", 0.6109, 0.4766, 0.7124], ["O", 0.7443, 0.9664, 0.9415], ["O", 0.7163, 0.7602, 0.6475], ["Zr", 0.1699, 0.0915, 0.5486], ["O", 0.893, 0.4451, 0.7929], ["O", 0.5935, 0.6788, 0.5799], ["O", 0.446, 0.7974, 0.8493], ["Hf", 0.88, 0.5776, 0.8416], ["O", 0.2968, 0.5313, 0.9372], ["O", 0.4025, 0.278, 0.9453], ["Zr", 0.4654, 0.8302, 0.6976], ["O", 0.7933, 0.2007, 0.587], ["O", 0.6923, 0.129, 0.816], ["O", 0.6199, 0.4576, 0.6098], ["O", 0.0008, 0.7219, 0.8625], ["Zr", 0.1011, 0.3167, 0.8828], ["O", 0.7905, 0.2087, 0.5028], ["Hf", 0.3511, 0.2677, 0.7226], ["O", 0.0812, 0.6654, 0.4855], ["O", 0.2656, 0.4297, 0.6048], ["Zr", 0.2846, 0.573, 0.6525], ["O", 0.0611, 0.915, 0.6577], ["Zr", 0.5469, 0.232, 0.8002], ["Zr", 0.6554, 0.5419, 0.5433], ["Hf", 0.6316, 0.593, 0.6566], ["O", 0.316, 0.0313, 0.9239], ["O", 0.5413, 0.2836, 0.8718], ["O", 0.8343, 0.3881, 0.9718], ["Zr", 0.0442, 0.3373, 0.7581], ["O", 0.1281, 0.7625, 0.7738], ["O", 0.6862, 0.6653, 0.9859], ["Zr", 0.598, 0.6886, 0.8627], ["O", 0.2221, 0.8145, 0.9081], ["O", 0.9075, 0.6889, 0.7858], ["O", 0.3007, 0.9659, 0.5759], ["O", 0.4932, 0.4508, 0.5261], ["Hf", 0.4061, 0.8749, 0.9113], ["O", 0.2216, 0.2893, 0.7785], ["Hf", 0.5567, 0.5423, 0.7708], ["O", 0.903, 0.9382, 0.4951], ["Zr", 0.7657, 0.7746, 0.9375], ["O", 0.335, 0.3505, 0.4779], ["O", 0.6859, 0.6227, 0.8094], ["O", 0.3333, 0.2008, 0.6605], ["O", 0.1036, 0.9063, 0.5462], ["O", 0.0805, 0.0143, 0.7596], ["O", 0.9279, 0.3897, 0.4782], ["Hf", 0.7894, 0.4033, 0.7263], ["O", 0.044, 0.2693, 0.9399], ["Hf", 0.7216, 0.3254, 0.9223], ["O", 0.289, 0.3615, 0.8676], ["O", 0.2462, 0.6232, 0.8475], ["Hf", 0.0358, 0.6347, 0.7357], ["O", 0.3645, 0.8524, 0.7496], ["O", 0.6739, 0.3704, 0.7858], ["O", 0.8082, 0.9708, 0.6843], ["Zr", 0.6671, 0.1054, 0.6906], ["O", 0.6424, 0.1835, 0.9677], ["O", 0.4348, 0.3838, 0.7748], ["Zr", 0.2885, 0.4726, 0.8084], ["O", 0.7121, 0.8461, 0.8682], ["O", 0.1569, 0.6577, 0.6858], ["O", 0.3836, 0.8642, 0.9791], ["Hf", 0.8979, 0.8391, 0.6443], ["Hf", 0.3883, 0.1684, 0.8885], ["O", 0.1481, 0.1116, 0.4773], ["O", 0.5986, 0.944, 0.7201], ["Zr", 0.2104, 0.095, 0.8002], ["Zr", 0.1508, 0.2998, 0.6383], ["O", 0.5311, 0.1957, 0.732], ["O", 0.8315, 0.9176, 0.7828], ["O", 0.82, 0.9125, 0.5875], ["O", 0.7638, 0.6334, 0.8937], ["O", 0.2979, 0.9431, 0.6643], ["Zr", 0.785, 0.3611, 0.6201], ["O", 0.6299, 0.9759, 0.5415], ["O", 0.1479, 0.1251, 0.6178], ["O", 0.9046, 0.7429, 0.7026], ["O", 0.8738, 0.2484, 0.7547], ["O", 0.1302, 0.506, 0.7765], ["Zr", 0.969, 0.7821, 0.53], ["Zr", 0.7567, 0.8319, 0.7336], ["O", 0.4869, 0.5342, 0.8515], ["O", 0.3937, 0.1378, 0.8203], ["O", 0.2606, 0.4101, 0.6909], ["O", 0.9799, 0.9746, 0.863], ["O", 0.4474, 0.649, 0.6689], ["O", 0.1127, 0.0104, 0.9648], ["Zr", 0.991, 0.8611, 0.8094], ["Hf", 0.1298, 0.9822, 0.9019], ["O", 0.3842, 0.6128, 0.775], ["O", 0.3427, 0.8528, 0.4787], ["O", 0.9836, 0.1214, 0.5465]]}, "definitions": "The barrier for holes is the channel's valence edge less the insulator's, and that for electrons is the insulator's conduction edge less the channel's. By our own rule, the glass's valence edge passes over one filled level for every 20 anions, which in oxides usually puts it 0.2 to 0.7 eV under the highest, and with nitrogen can put it further. Its conduction edge passes over up to as many empty levels that are spread over fewer than ten atoms.", "run_times": ["r²SCAN and HSE06 on the channel's crystal in our DFT code (8 atoms): 15 s on 16 vCPUs (AMD EPYC).", "melt, quench and vibrations of the glass with PET-MAD, 6 runs (99 atoms): 1,718 to 1,877 s each on 4 vCPUs (AMD EPYC).", "r²SCAN relaxation of the glass in our DFT code, 6 runs (99 atoms): 141 to 843 s each on 16 vCPUs (AMD EPYC, Intel Xeon).", "levels of the glass in our DFT code, once with HSE06 and twice with dielectric-dependent PBE0, 6 runs (99 atoms): 269 to 452 s each on 16 vCPUs (AMD EPYC).", "melt and quench of the insulator on the channel with PET-MAD, 10 runs (220 atoms): 642 to 1,605 s each on 16 vCPUs (AMD EPYC, Intel Xeon).", "r²SCAN relaxation of the stack in our DFT code, 10 runs (220 atoms): 181 to 743 s each on 16 vCPUs (AMD EPYC, Intel Xeon)."]}